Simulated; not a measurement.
{"formula": "HoMn12", "space_group": "I-4m2", "property": "altermagnetism and spin splitting", "method": {"name": "r²SCAN", "program": "our DFT code", "known_error": "Its classing of a given order agreed with a second analysis for all 137 antiferromagnets in our tests, so it is as sure as the calculated order and structure."}, "notes": ["These values belong to the calculated collinear order, which may well not be the real one, and another order would have others.", "The class leaves out the moments of the 4f electrons that are held in the core, and so holds only while those have no order of their own.", "The remaining notes are on the crystal's structure and ground state.", "Ho is calculated as trivalent, with its 4f electrons held in the core, so their moment and levels are left out. Its PAW file is pslibrary's, regenerated with an added f projector that was set by agreement with VASP.", "r²SCAN can give a metal moments that are too large, or that the real one lacks, and can choose the wrong order.", "r²SCAN's large moments on Mn made several metals' volumes over 5% too large in our tests."], "caution": "The crystal's structure or ground state is in some doubt; see the notes after the results.", "structure": {"cell": {"a": 9.043, "c": 5.031}, "sites": [["Ho", "2a", 0, 0, 0], ["Mn", "8h", 0.2463, 0.7463, 0.25], ["Mn", "8i", 0.2235, 0, 0.5275], ["Mn", "8i", 0.3516, 0, 0.036]], "relaxed_in": "r²SCAN", "starting_structure": "a measured one from the Crystallography Open Database"}, "values": {"is_altermagnet_without_4f_moments": false, "largest_spin_moment_within_a_sphere_without_4f_moments_μB": 3.78, "best_other_order_less_best_altermagnet_meV_per_magnetic_atom": -21}, "ground_state": {"method": "r²SCAN", "program": "our DFT code", "energy_above_hull_meV_per_atom": 14, "magnetic_order_without_4f_moments": "antiferromagnetic", "kind_of_order_is_decided_in_this_method": false}, "notes_on_the_results": {"notes": ["In the calculated order, spins are opposed in all of the Mn1–Mn2 pairs at 2.51 Å and in all of the Mn1–Mn1 pairs at 2.52 Å. An element's sites are numbered as they come in the structure. The real crystal's pattern can be another.", "It isn't an altermagnet, since a translation takes one spin's atoms to the other's, which makes the two spins' bands the same at every k-point. Of the orders that were searched, the best altermagnet lies 21 meV per Mn higher. That compares the best order of each sort on the structure and k-points of the search's rougher runs, and so leaves out what each gains by relaxing.", "The remaining notes are on the crystal's structure and ground state.", "Its volume ends 18% larger than in the measured structure from which it began, which is beyond the usual error.", "The crystal's relaxation began in space group I4/mmm with 13 atoms in the primitive cell, and didn't keep that symmetry.", "The magnetic order is undecided, since the runs disagree on how the lowest states rank.", "Against the structure on which the magnetic orders were first compared, the lowest one's relaxation strains the crystal by up to 1.9% and shifts atoms by up to 0.18 Å."]}}